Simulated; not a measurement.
{"formula": "C4H5N3", "space_group": "Cmc2_1", "property": "spin–orbit splittings at the band edges", "method": {"name": "r²SCAN with spin–orbit coupling", "program": "dft", "known_error": "In our tests on 11 semiconductors with no atom heavier than tellurium, r²SCAN's split-off energies were typically 5% under the measured ones (in Carrier and Wei, arXiv:cond-mat/0403409), while its gaps are usually too narrow, and its spin splittings have had only one test against measurement (Sakano et al., arXiv:1205.3005)."}, "notes": ["The bands, and so the gap, were made self-consistent with spin–orbit coupling, with no atom moved.", "Coordinates of k are in the reciprocal axes of the conventional cell.", "The remaining notes are on the crystal's structure and ground state.", "In a crystal of molecules, the gap in r²SCAN+rVV10 was typically 35 to 45% narrower than by G₀W₀ in our tests."], "structure": {"cell": {"a": 11.496, "b": 5.137, "c": 7.532}, "sites": [["C", "8b", 0.1073, 0.0787, 0], ["C", "8b", 0.1313, 0.2865, 0.1289], ["H", "4a", 0, 0.2875, 0.8375], ["H", "8b", 0.1064, 0.1077, 0.57], ["H", "8b", 0.1805, 0.075, 0.9073], ["N", "4a", 0, 0.1132, 0.9013], ["N", "8b", 0.1471, 0.4588, 0.2245]], "relaxed_in": "r²SCAN+rVV10", "starting_structure": "a measured one from the Crystallography Open Database"}, "values": {"r²SCAN_gap_without_the_coupling_eV": 4.8, "r²SCAN_gap_with_the_coupling_eV": 4.8, "valence_top_at": "near k = (0.08, 0.25, 0)", "conduction_bottom_at": "near k = (1, 0.08, 0)", "valence_spin_splitting_meV": 1, "conduction_spin_splitting_meV": 0}, "ground_state": {"method": "r²SCAN+rVV10", "program": "dft", "energy_above_hull_meV_per_atom": 293, "magnetic_order": "none"}, "notes_on_the_results": {"notes": ["Without the coupling, neither edge is a threefold level that lies clear of the other bands, so no split-off energy is given.", "Spins at the valence edge: the band's two branches lie 1.1 meV apart. The edge is a valley away from the k-points at which time reversal makes them meet, so it has no linear coefficient.", "Spins at the conduction edge: the band's two branches lie within 1 meV of each other. The edge lies 0.102 Å⁻¹ from the zone-boundary point k = (1, 0, 0), where time reversal makes them meet, and 1.0 meV lower than the band there. That is more than the splitting, so the edge has been moved by something else, and no linear coefficient describes it.", "The remaining notes are on the crystal's structure and ground state.", "Its volume ends 10% smaller than in the measured structure from which it began. The calculation leaves out thermal and zero-point expansion.", "The crystal's relaxation began in space group P2_1 with 24 atoms in the primitive cell, and ended within 0.03 Å of the higher symmetry of space group Cmc2_1.", "Another structure of this formula, a measured one (COD 2207775) in space group C2/c, made of separate C₄H₅N₃ molecules whose atoms are bonded differently, lies 114 meV per atom below the crystal."]}, "run_times": {"this_property": ["r²SCAN single point (24 atoms, 48 k-points): 13 s on 4 vCPUs (Intel Xeon).", "r²SCAN single point (24 atoms, 180 k-points): 15 s on 16 vCPUs (Intel Xeon).", "r²SCAN single point with band energies (24 atoms, 48 k-points, bands at 124 k-points): 6 s on 16 vCPUs (AMD EPYC).", "r²SCAN single point with band energies (24 atoms, 48 k-points, bands at 17 k-points): 21 s on 4 vCPUs (Intel Xeon).", "r²SCAN+SOC single point with band energies (24 atoms, 48 k-points, with a search for the band edges over many further k-points): 50 s on 16 vCPUs (Intel Xeon).", "Together these used 21 vCPU-minutes."]}}